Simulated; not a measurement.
{"formula": "TaO(AsO4)", "space_group": "Pnma", "property": "Bader charges", "method": {"name": "r²SCAN, with Bader's analysis of the density", "program": "our DFT code", "known_error": "In our tests on over 100 crystals, our DFT code's and VASP's mean charges of an element differed by 0.01 e in the median, and by about 0.3 e at most, in perchlorates, where our DFT code's match a calculation with all the electrons."}, "notes": ["Sites are numbered by element in the order of the structure's list, and are given only where an element's atoms differ by 0.05 e or more.", "A Bader charge is not an oxidation state: in a salt it's usually smaller, and in an alloy it also counts how the atoms share the space.", "Our own script averages the atoms' charges, and gives any maximum of the density on a bond between two like atoms of a non-metal or metalloid to those atoms.", "The values leave out spin–orbit coupling.", "The remaining notes are on the crystal's structure and ground state.", "In a wide-gap oxide of Ti, V, Nb, Ta, Mo or W, the gap in r²SCAN is typically 0 to 15% below the measured edge of absorption, by our tests."], "caution": "The crystal's structure or ground state is in some doubt; see the notes after the results.", "values": {"mean_charges_e": {"Ta": 3.14, "As": 2.99, "O": -1.23}, "charges_of_unlike_sites_e": {"O1": -1.16, "O2": -1.23, "O3": -1.23, "O4": -1.25}, "mean_basin_volumes_Å3": {"Ta": 9.0, "As": 7.6, "O": 16.9}}, "structure": {"cell": {"a": 11.662, "b": 5.508, "c": 6.874}, "sites": [["Ta", "4c", 0.0589, 0.25, 0.161], ["As", "4c", 0.346, 0.25, 0.9723], ["O", "4a", 0, 0, 0], ["O", "4c", 0.2049, 0.25, 0.0183], ["O", "4c", 0.4142, 0.25, 0.1866], ["O", "8d", 0.1229, 0.0008, 0.3483]], "relaxed_in": "r²SCAN", "starting_structure": "a calculated one from the Materials Project"}, "ground_state": {"method": "r²SCAN", "program": "our DFT code", "energy_above_hull_meV_per_atom": 9, "magnetic_order": "none"}, "notes_on_the_results": {"notes": ["The basins leave out 8% of the cell, where the density is under 0.001 electrons per bohr³.", "The remaining notes are on the crystal's structure and ground state.", "The crystal lies 9 meV per atom above another structure of this formula, one from our own calculations in space group Cmc2_1."]}, "run_times": {"this_property": ["Our DFT code, r²SCAN single point with Bader charges (28 atoms, 80 k-points): 14 s on 16 vCPUs (AMD EPYC)."]}}